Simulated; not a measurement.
{"formula": "Na2Ca3NpO6", "space_group": "C2/m", "property": "refractive index and optical absorption", "method": {"name": "r²SCAN by independent particles, moved to HSE06's gap, without excitons, local fields, phonons or spin–orbit coupling", "program": "dft", "known_error": "We have no test on magnets, and in our tests on 54 other crystals with direct gaps over 1.2 eV, it missed the refractive index measured below the gap by 3% on average."}, "notes": ["Spin–orbit coupling, which is left out, splits a partly filled f shell, and may change the gap and this spectrum markedly.", "The onsets share the error of HSE06's gap. We have no test on such magnets, and in our tests on four magnetic dioxides of actinides HSE06 missed the measured gap by 0.3 eV on average.", "The remaining notes are on the crystal's structure and ground state.", "A partly filled 5f shell has several states in r²SCAN, and a calculation can end in one that is up to 0.1 eV per atom above the lowest, with another gap and another ranking of the magnetic orders.", "The ground state's moments on neptunium are the spins alone, without the orbital moments that spin–orbit coupling brings. The real moments on neptunium, and their order, may be quite different, or they may vanish.", "r²SCAN puts the filled 5f levels of neptunium too high and the empty ones too low, so the real gap may be much wider than r²SCAN's, as it was by 1.5 to 2 eV in our tests of three dioxides.", "With spin–orbit coupling a gap in r²SCAN is usually too narrow, so it needn't be nearer the real one than the gap without.", "r²SCAN can choose the wrong magnetic order, or give one to a crystal that really has none."], "caution": "Some of these results are doubtful; see the notes after them.", "values": {"refractive_index_at_long_wavelengths": 1.81, "electronic_permittivity": 3.29, "refractive_index_at_589_nm": 1.84, "refractive_index_at_589_nm_by_polarisation": {"along b": 1.82, "at 9° from a": 1.83, "nearly perpendicular to the ab plane": 1.87}, "birefringence_at_long_wavelengths": 0.044, "birefringence_at_589_nm": 0.049, "abbe_number": 41, "onset_of_direct_absorption_at_1_per_μm_eV": 3.83, "onset_above_band_gap_eV": 0.1, "onset_of_direct_absorption_at_10_per_μm_eV": 6.21, "direct_absorption_at_589_nm_per_μm": 0, "efficiency_of_an_ideal_solar_cell_0.5_μm_thick_by_direct_absorption_percent": 0.2}, "structure": {"cell": {"a": 5.88, "b": 10.149, "c": 5.854, "beta": 109.45}, "sites": [["Na", "4g", 0, 0.1655, 0], ["Ca", "2c", 0, 0, 0.5], ["Ca", "4h", 0, 0.3266, 0.5], ["Np", "2b", 0, 0.5, 0], ["O", "4i", 0.2788, 0, 0.2484], ["O", "8j", 0.2398, 0.3455, 0.2555]], "relaxed_in": "r²SCAN", "starting_structure": "a calculated one from the Alexandria database"}, "ground_state": {"method": "r²SCAN", "program": "dft", "energy_above_hull_meV_per_atom": 0, "magnetic_order": "antiferromagnetic"}, "notes_on_the_results": {"notes": ["Every transition is moved up by 2.01 eV, which makes the least direct gap 3.80 eV, as in HSE06. The band gap in HSE06 is 3.73 eV, and without phonons nothing is absorbed between the two.", "The transition across r²SCAN's least direct gap is forbidden or nearly so: its Kane energy 2|p|²/m is under 0.01 eV. No transition at that point up to 3.0 eV higher has a mean Kane energy of 1 eV.", "Some polarisation reaches 1 per μm at 3.80 eV, and at 4.04 eV all of them do, a spread of 0.24 eV. The first polarisation lies at 40° from b and the last at 21° from b, 19° apart. In between, the strongest absorption falls back to 0.98 per μm, at 3.89 eV.", "Up to 11 eV, the mean ε₂, smoothed by 0.1 eV, has 5 peaks, of which the lowest in energy and the most prominent are 0.17 at 4.1 eV, 1.5 at 6.7 eV, 3.8 at 8.1 eV and 3.6 at 8.9 eV.", "The shift exceeds the gap that it corrects, so the strength of the absorption near the edge is uncertain. Where that absorption is strong, the index is uncertain too, even at long wavelengths. In a magnet one shift for all transitions is crude, and those within an ion's own shell, which colour many such crystals, are missing. With Np, spin–orbit coupling could lower the edge by anything from almost nothing to about 1.2 eV, and no value from this spectrum is corrected for that. If p, d or f levels of Np form a band edge, spin–orbit coupling mixes them, which can brighten a weak or forbidden transition, though not one that parity forbids, and can shrink the spread between polarisations. r²SCAN misplaces the f levels of Np, so the transitions from or to them are unreliable."]}, "run_times": {"this_property": ["HSE06 single point with band energies, 2 runs (24 atoms, 18 k-points, bands at 6 k-points, spin-polarised): 6.9 to 19 min each on 16 vCPUs (Intel Xeon).", "PBEsol+U single point, 2 runs (24 atoms, 12 k-points, spin-polarised): 29 s to 5.2 min each on 4 vCPUs (Intel Xeon).", "PBEsol+U search for the lowest filling of the orbitals (24 atoms, 12 k-points, spin-polarised, light settings): 4.9 min on 4 vCPUs (Intel Xeon).", "r²SCAN single point with independent-particle optics, with its SCF unconverged (24 atoms, 140 k-points, 125 empty bands, spin-polarised): 10 min on 16 vCPUs (Intel Xeon).", "r²SCAN single point with independent-particle optics, 2 runs (24 atoms, 140 k-points, spin-polarised): 5.3 min (1 k-point for the optics, 89 empty bands) and 25 min (125 empty bands, k·p interpolation between the k-points) on 32 vCPUs.", "Together these used 26 vCPU-hours."]}}